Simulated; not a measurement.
{"formula": "Li2BeH4", "space_group": "P2_1/c", "property": "Seebeck coefficient against doping and temperature", "of": {"carriers": "holes"}, "method": {"name": "Boltzmann equation at a constant relaxation time, on HSE06's bands with spin–orbit coupling, as our own script fitted them to its levels and r²SCAN's", "program": "The DFT code and BoltzTraP2 26.3.1", "known_error": "In our only tests with gaps over 1 eV in r²SCAN, on three oxides and TiCoSb, whose gaps reach 2.2 eV, it fell short of all 14 measured coefficients, typically by a third. Our checks add no k-points between the lines that a note describes, so a value can occasionally be off by several times what they show, above all where many bands cross near an edge, as in a supercell."}, "notes": ["Each mass is that of one parabolic band with as many holes and the same conductivity or Seebeck coefficient.", "The values without an axis are for grains of all orientations side by side. In so low a symmetry the axes are the conductivity's principal ones, which are found anew at each doping and temperature.", "While one sign of carrier conducts, the coefficient depends on how the relaxation time changes with energy, and not on its length. The second set of values has scattering in proportion to the density of states, which in doped crystals missed measurements by more, nearly always falling short, and sometimes had the wrong sign.", "Doping only moves the Fermi level in the static crystal's bands, which is crude at 10²¹ per cm³. Phonon drag and polarons are left out, and whether the crystal can be so doped or so heated isn't calculated.", "The remaining notes are on the crystal's structure and ground state.", "The gap in r²SCAN is typically 20 to 30% too narrow, by our tests."], "caution": "Some of these results are doubtful; see the notes after them.", "structure": {"cell": {"a": 6.959, "b": 8.258, "c": 8.187, "beta": 92.92}, "sites": [["Li", "4e", 0.0807, 0.073, 0.2943], ["Li", "4e", 0.1822, 0.0749, 0.9414], ["Li", "4e", 0.3422, 0.0902, 0.5906], ["Li", "4e", 0.379, 0.7151, 0.5888], ["Be", "4e", 0.0158, 0.7068, 0.9349], ["Be", "4e", 0.4663, 0.0696, 0.2001], ["H", "4e", 0.0395, 0.1302, 0.7165], ["H", "4e", 0.0517, 0.6248, 0.4093], ["H", "4e", 0.1509, 0.2032, 0.4703], ["H", "4e", 0.1678, 0.6277, 0.027], ["H", "4e", 0.2824, 0.4954, 0.6504], ["H", "4e", 0.4014, 0.0585, 0.8259], ["H", "4e", 0.4733, 0.0921, 0.374], ["H", "4e", 0.4868, 0.717, 0.3781]], "relaxed_in": "r²SCAN", "starting_structure": "a measured one, of the deuterated compound, from the Crystallography Open Database"}, "values": {"net_doping_per_cm3": [1e+18, 1e+19, 1e+20, 1e+21], "seebeck_coefficient_microvolt_per_K": {"300 K": [625, 429, 251, 116], "600 K": [748, 550, 354, 170], "900 K": [791, 593, 395, 200]}, "seebeck_coefficient_with_scattering_by_density_of_states_microvolt_per_K": {"300 K": [503, 306, 124, 48], "600 K": [643, 445, 253, 105], "900 K": [718, 520, 324, 148]}, "seebeck_coefficient_by_axis_microvolt_per_K": {"best conducting": {"300 K": [620, 425, 249, 123], "600 K": [750, 552, 356, 171], "900 K": [789, 591, 393, 197]}, "second": {"300 K": [638, 441, 254, 111], "600 K": [750, 551, 356, 171], "900 K": [798, 600, 402, 209]}, "third": {"300 K": [629, 434, 255, 93], "600 K": [741, 542, 346, 164], "900 K": [792, 594, 396, 205]}}, "conductivity_over_relaxation_time_1e18_per_ohm_m_s": {"300 K": [0.018, 0.18, 1.7, 13], "600 K": [0.013, 0.13, 1.3, 11], "900 K": [0.01, 0.1, 1.0, 9.3]}, "conductivity_over_relaxation_time_by_axis_1e18_per_ohm_m_s": {"best conducting": {"300 K": [0.037, 0.37, 3.4, 26], "600 K": [0.026, 0.26, 2.6, 23], "900 K": [0.021, 0.21, 2.1, 19]}, "second": {"300 K": [0.009, 0.09, 0.87, 6.5], "600 K": [0.0063, 0.063, 0.62, 5.4], "900 K": [0.0051, 0.051, 0.51, 4.7]}, "third": {"300 K": [0.0089, 0.088, 0.83, 6.3], "600 K": [0.0062, 0.062, 0.6, 5.1], "900 K": [0.0048, 0.048, 0.48, 4.3]}}, "fermi_level_below_the_valence_band_top_eV": {"300 K": [-0.11, -0.05, 0.01, 0.1], "600 K": [-0.31, -0.19, -0.07, 0.07], "900 K": [-0.53, -0.35, -0.17, 0.02]}, "conductivity_mass_in_electron_masses": {"300 K": [1.5, 1.5, 1.7, 2.2], "600 K": [2.2, 2.2, 2.2, 2.5], "900 K": [2.7, 2.8, 2.8, 3.0]}, "seebeck_mass_in_electron_masses": {"300 K": [2.8, 2.8, 3.2, 4.3], "600 K": [3.6, 3.6, 3.6, 3.7], "900 K": [3.3, 3.3, 3.3, 3.2]}, "highest_power_factor_over_relaxation_time_1e10_W_per_m_K2_s": {"300 K": 18, "600 K": 32, "900 K": 37}, "doping_at_that_power_factor_per_cm3": {"300 K": 8e+20, "600 K": 1e+21, "900 K": 1e+21}, "seebeck_coefficient_at_that_power_factor_microvolt_per_K": {"300 K": 129, "600 K": 173, "900 K": 200}, "gap_of_these_bands_eV": 5.66}, "ground_state": {"method": "r²SCAN", "program": "dft", "energy_above_hull_meV_per_atom": 0, "magnetic_order": "none"}, "notes_on_the_results": {"notes": ["The bands are r²SCAN's, corrected by a fit to HSE06's own levels at 47 k-points. Near the edges the fit misses a point that is left out of it by about 1 meV, on average.", "The bands have a gap of 5.66 eV, against a gap of 5.07 eV in r²SCAN with spin–orbit coupling.", "Within 0.3 eV of their top, the valence bands have maxima at Γ (one valley), at a point near k = (0.5, 0.25, 0) (2 valleys, 0.05 eV lower), at Γ (one valley, 0.08 eV lower), at the zone-boundary point k = (0.5, 0, 0) (one valley, 0.09 eV lower) and further off at other points. Here k is in the reciprocal axes of the conventional cell. Valleys with a barrier of under 15 meV between them count as one. Where two bands cross, the interpolation can make the crossing look like a valley.", "The sums count the calculated bands' states within 1.2 eV of the band edges, with BoltzTraP2's limit on the Fermi function's argument (fd._FD_XMAX) set to 60. For the second set, our script finds the mean squared velocity at each energy in bins of 0.005 meV, on up to eight randomly shifted k-meshes.", "BoltzTraP2 interpolated the bands from 473 k-points that symmetry leaves distinct, and misses further points near the edges by about 1 meV. The crystal's lattice planes lie up to 8.3 Å apart, so each k-point near a band edge was put on a line of 12 across the zone, at right angles to those planes. As a check, the sums were repeated with lines of half as many, and with a Fourier series that is smoother from one line to the next, each time with other random shifts. That changes the given tables of Seebeck coefficients and conductivities by 5% or less, with a coefficient's size taken as at least 86 μV/K and at most 500.", "The highest power factor is sought among the dopings of 10¹⁷ to 10²¹ per cm³ that give the coefficient the carriers' own sign, and leave the Fermi level within 0.5 eV of the gap. At 900 K it is still rising at one of those limits.", "The remaining notes are on the crystal's structure and ground state.", "Learned potentials relaxed some other structures of this formula and put them higher, and DFT didn't calculate them, so one may still be lower."]}, "run_times": {"this_property": ["r²SCAN+SOC single point with band energies, 5 runs (56 atoms, 24 k-points): from 16 s (bands at 6 k-points) to 42 s (bands at 69 k-points) on 16 vCPUs, summing to 2.4 min.", "Gaussian-process model of a hybrid's correction to the bands, 3 runs: 1 to 2 s each on 4 vCPUs (AMD EPYC), summing to 5 s.", "HSE06+SOC single point with band energies, 2 runs (56 atoms, 8 k-points, light settings): 1.8 min (bands at 23 k-points) and 3.2 min (bands at 18 k-points) on 16 vCPUs.", "r²SCAN+SOC single point with band energies, 3 runs (56 atoms, 24 k-points): from 61 s (bands at 100 k-points) to 98 s (bands at 101 k-points) on 16 vCPUs (Intel Xeon), summing to 4.2 min.", "BoltzTraP2, band interpolation and Boltzmann transport, 3 runs (56 atoms, 21 bands): from 21 s to 24 s (both of those: 473 irreducible k-points) on 4 vCPUs (Intel Xeon), summing to 67 s.", "BoltzTraP2, band interpolation and search for valleys (56 atoms, 21 bands, 177 irreducible k-points): 2 s on 4 vCPUs (Intel Xeon).", "Together these used 3.2 vCPU-hours."]}}